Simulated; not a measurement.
{"material": "amorphous Nb₅₅Ga₄₅ oxide", "nominal_atomic_percent": {"Ga": 14.75, "Nb": 18.03, "O": 67.21}, "how_its_cells_were_made": "The learned potential PET-MAD-S 1.6 cooled 6 melts of about 98 atoms (starting temperature 3300 to 3900 K) at 73 to 87 K/ps, with its pressure corrected to DFT's, to 45% of their starting temperature, and then to 300 K in a few ps. VASP, in r²SCAN+rVV10 without spin, then relaxed each glass's atoms and volume at 0 K. Springs kept the hot anions from pairing. So fast a quench leaves more disorder than a real glass has, and the composition may really crystallise or unmix.", "cell": "Number 3 of 6. One cell's values scatter about the glass's.", "atoms_in_the_cell": {"Ga": 14, "Nb": 18, "O": 66}, "structure": {"method": "A learned potential's quench, last relaxed in r²SCAN+rVV10 by our DFT code.", "cubic_cell_side_angstrom": 11.505, "positions_angstrom": {"Ga": [[0.13, 4.34, 0.8], [9.33, 6.09, 11.38], [9.79, 3.15, 10.2], [0.91, 9.62, 2.34], [1.59, 9.87, 8.26], [5.66, 9.4, 8.04], [10.32, 3.0, 6.99], [3.71, 8.95, 10.4], [1.89, 2.17, 7.45], [8.03, 10.23, 10.08], [5.17, 5.79, 6.71], [2.03, 2.63, 10.54], [3.94, 0.43, 8.99], [5.52, 2.04, 2.6]], "Nb": [[3.22, 5.63, 11.45], [4.51, 9.06, 1.97], [5.9, 8.48, 4.84], [10.16, 0.49, 8.35], [3.85, 3.14, 5.22], [6.24, 6.99, 9.67], [0.64, 3.77, 4.31], [7.49, 10.94, 3.76], [6.66, 1.78, 10.87], [9.37, 9.01, 1.34], [1.93, 6.67, 6.06], [0.87, 7.52, 11.02], [2.24, 9.63, 5.24], [10.71, 0.53, 3.06], [2.3, 1.41, 2.44], [4.42, 0.07, 5.72], [0.55, 5.11, 8.88], [4.7, 5.55, 3.42]], "O": [[10.61, 3.64, 5.33], [3.33, 3.92, 10.87], [3.0, 10.41, 9.55], [6.25, 8.39, 6.67], [1.99, 3.26, 5.84], [5.37, 3.81, 3.43], [0.54, 1.68, 3.85], [5.17, 7.49, 2.89], [7.57, 8.88, 4.36], [7.9, 9.87, 2.04], [7.94, 2.89, 10.14], [0.49, 6.18, 7.39], [5.04, 11.08, 7.7], [10.34, 1.4, 9.97], [2.84, 7.77, 0.03], [0.14, 1.73, 7.32], [0.45, 3.62, 10.62], [4.95, 9.44, 0.21], [9.12, 1.69, 7.27], [9.26, 7.14, 1.37], [3.41, 5.16, 4.62], [0.1, 4.05, 2.58], [4.59, 8.17, 8.99], [2.48, 10.81, 6.82], [5.02, 4.0, 6.33], [2.41, 1.48, 9.16], [6.08, 2.58, 0.92], [1.54, 8.52, 6.78], [4.29, 9.53, 5.44], [1.85, 2.18, 0.84], [6.24, 5.98, 8.16], [5.49, 10.02, 3.17], [9.81, 4.35, 0.21], [10.9, 6.43, 10.34], [5.69, 6.46, 5.04], [9.98, 1.49, 1.85], [10.32, 4.09, 8.57], [10.5, 10.1, 2.4], [0.94, 5.58, 4.81], [0.0, 10.72, 8.23], [9.33, 9.4, 11.07], [3.64, 1.66, 6.71], [4.97, 6.28, 10.85], [2.77, 9.34, 2.38], [6.95, 0.95, 2.94], [7.81, 6.47, 10.48], [1.34, 5.79, 0.75], [3.81, 5.51, 1.78], [4.9, 1.63, 4.58], [3.43, 6.27, 7.03], [2.59, 7.77, 4.67], [8.68, 10.87, 8.54], [1.96, 6.06, 9.87], [6.32, 11.07, 5.3], [9.21, 0.02, 4.23], [0.24, 8.49, 1.01], [1.1, 8.65, 9.64], [2.66, 3.0, 3.48], [5.15, 1.48, 9.83], [7.33, 0.08, 11.09], [1.03, 11.46, 2.08], [2.98, 11.41, 4.45], [6.89, 8.92, 9.43], [1.73, 3.86, 8.34], [4.04, 0.99, 2.09], [0.73, 9.77, 4.21]]}}, "density": {"method": "The volume that VASP's r²SCAN+rVV10 gave after the learned potential's quench.", "known_error": "It was 4% from the measured density (root mean square) in 45 oxide glasses and dense films.", "g_per_cm3": 4.04}, "thermal_conductivity": {"method": "Calculated by the harmonic theory of Allen and Feldman, in r²SCAN+rVV10 without spin, by our plane-wave PAW DFT code. That relaxed the cell's atoms again at its volume, to 0.003 eV/Å, and found its force constants by perturbation theory, at 500 eV and Γ. They were interpolated to 4×4×4 wavevectors, with the long-ranged forces of the Born charges. A mode's diffusivity sums its couplings to the others by the heat flux, and we gave that sum's delta function a Gaussian's standard deviation of 1.1 meV, which is four spacings of the lower half of the modes. The modes have Bose–Einstein statistics, and the structure is frozen at every temperature. Anharmonicity, the long free paths of sound waves, any electrons' heat and a film's interfaces are left out.", "known_error": "It usually reads low, and it failed its check on films. For about 55 bulk oxide glasses at room temperature, it gave a median 0.8 of the measured value, and 0.65 to 1.1 for eight in ten. About a quarter of those were measured as diffusivities, which we multiplied by our own heat capacities. For 19 oxide and nitride films the median was 0.8 too, but that range was 0.5 to 1.6, and it predicted the changes between one laboratory's films no better than assuming none. In–Zn and In–Ga–Zn oxides read 0.45 to 0.75, and no oxide of Hf or Zr could be checked. Other temperatures are nearly unchecked, and the cold values can be much lower still, as Si₃N₄'s was at 100 K.", "at_300_k_w_per_m_k": 0.615, "along_x_y_and_z_at_300_k_w_per_m_k": [0.546, 0.633, 0.667], "by_temperature_w_per_m_k": {"100 K": 0.338, "150 K": 0.445, "200 K": 0.519, "250 K": 0.574, "300 K": 0.615, "400 K": 0.669, "500 K": 0.702, "600 K": 0.722}}, "dielectric_response": {"method": "Perturbation theory in r²SCAN+rVV10 by our DFT code, on a shifted 2×2×2 mesh, with the ions' part from the harmonic modes at Γ. One soft mode can dominate that part in a cell.", "known_error": "These weren't themselves checked against measurements. In 356 oxide cells both constants were a median 2% above those of a method in VASP, whose static constant erred by about 25% against measured oxides. That one was 1.6 to 1.8 times too high for five of nine films with much La or Zr, and only 0.4 to 0.6 of the four highest measured constants, those of Nb₂O₅, SrTa₂O₆, LaLuO₃ and a bismuth borate.", "electronic_dielectric_constant": 3.53, "static_dielectric_constant": 11.5, "mean_born_charges_e": {"Ga": 3.27, "Nb": 5.19, "O": -2.11}}, "run_times": ["r²SCAN+rVV10 relaxation, perturbation theory with a field and Allen–Feldman sums in our DFT code (98 atoms): 694 s on 16 vCPUs (AMD EPYC)."]}